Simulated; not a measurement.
{"formula": "AgCrP2Se6", "space_group": "C2", "property": "magnetic ground state among collinear orders", "method": {"name": "r²SCAN+rVV10", "program": "dft", "known_error": "On insulators without a U in our tests, it told rightly whether a magnet has a net moment or is an antiferromagnet in 124 of 135, missed measured ordered moments by 0.4 μB on average, and gave an order to 9 of 22 that really have none. Its competing phases and elements may have used one too. Put on one zero, their energies agreed within 0.13 meV per atom in nine of ten, but about one magnetic run in fifty ended in another state."}, "notes": ["The moments are spins alone, and a site's is that within a sphere whose radius is about 0.4 of its atom's shortest bond.", "Without a U, the gap in r²SCAN+rVV10 of a compound with moments on an open d shell can be several times too narrow."], "caution": "Some of these results are doubtful; see the notes after them.", "values": {"magnetic_order": "ferromagnetic", "kind_of_order_is_decided_in_this_method": false, "net_moment_μB_per_formula_unit": 3.0, "magnetisation_T": 0.15, "site_moments_μB": {"Cr": 2.92}, "list_of_orders": [{"order": "spins opposed in none of the Cr–Cr pairs at 6.32 Å and all at 7.02 Å", "energy_meV_per_magnetic_atom": -0.2}, {"order": "spins opposed in none of the Cr–Cr pairs at 6.32 Å and half at 7.02 Å", "energy_meV_per_magnetic_atom": -0.1}, {"order": "parallel spins", "energy_meV_per_magnetic_atom": 0}, {"order": "spins opposed in 1/3 of the Cr–Cr pairs at 6.32 Å and none at 7.02 Å", "energy_meV_per_magnetic_atom": 6.6}]}, "structure": {"cell": {"a": 6.32, "b": 10.955, "c": 7.023, "beta": 106.64}, "sites": [["Ag", "2a", 0, 0, 0], ["Cr", "2a", 0, 0.6656, 0], ["P", "4c", 0.0521, 0.3329, 0.1639], ["Se", "4c", 0.2192, 0.5093, 0.2534], ["Se", "4c", 0.2257, 0.6744, 0.7499], ["Se", "4c", 0.2442, 0.8143, 0.2503]], "relaxed_in": "r²SCAN+rVV10", "starting_structure": "a calculated one from the Materials Project"}, "ground_state": {"method": "r²SCAN+rVV10", "program": "dft", "energy_above_hull_meV_per_atom": 0}, "notes_on_the_results": {"notes": ["By their coarse meshes of k-points, the list's energies can be several meV off.", "The magnetic order is undecided, since the lowest states are too close to rank with confidence. One of them has opposed spins and no net moment, and the values are for another.", "No state is clearly lower than this one, of those found from nine collinear starts. The list's distances and energies, per Cr, are from rougher runs with fewer k-points, on the structure relaxed from parallel spins. With the full k-points, and relaxed only where that promised a gain, the best other state lies 0.2 meV per Cr lower. That is so slight that parallel spins are shown by convention. The gap depends on the order: in r²SCAN+rVV10 and on the same k-points, another state, with opposed spins and no net moment, has a gap that is 0.11 eV wider. In the rougher runs, an opposed order at −0.2 meV per Cr has a gap in r²SCAN+rVV10 that is 0.18 eV wider than parallel spins'. The list leaves out further states, from +12.9 up."]}}